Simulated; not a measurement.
{"formula": "BaSnSi3O9", "space_group": "P-6c2", "property": "surface energy and band edges", "of": {"face": "(1 1 -2 0)", "termination": "O, with half a plane of Si2O4 at 0.67 Å, O at 0.85 Å, Si at 1.17 Å and 2 O at 1.44 Å beneath it as cut"}, "method": {"name": "r²SCAN on a slab", "program": "dft"}, "notes": ["The cut isn't flat, but goes round some atoms.", "The cut breaks 3.5 Ba–O (2.77 Å), 3.5 Si–O (1.64 Å) and 3.5 Sn–O (2.04 Å) bonds per nm², besides 3.5 Ba–O (3.50 Å) contacts, for the two new faces together.", "The slab is bare and stoichiometric. A learned potential (PET-OMat) chose its cut and starting positions, from which r²SCAN relaxed it, with its middle held.", "The values leave out spin–orbit coupling.", "The remaining notes are on the crystal's structure and ground state.", "The gap in r²SCAN is typically 20 to 30% too narrow, by our tests."], "caution": "Some of these results are doubtful; see the notes after them.", "values": {"surface_energy_J_per_m2": null, "ionisation_energy_eV": null, "electron_affinity_eV": null}, "structure": {"cell": {"a": 6.753, "c": 9.888}, "sites": [["Ba", "2a", 0, 0, 0], ["Sn", "2c", "1/3", "2/3", 0], ["Si", "6k", 0.4479, 0.0503, 0.25], ["O", "6k", 0.4173, 0.2774, 0.25], ["O", "12l", 0.0873, 0.41, 0.1144]], "relaxed_in": "r²SCAN", "starting_structure": "a measured one from the Crystallography Open Database", "slab": {"atoms": 112, "thickness_A": 13.5, "surface_cell": {"a": 9.89, "b": 11.7, "gamma": 90.0}}}, "ground_state": {"method": "r²SCAN", "program": "dft", "energy_above_hull_meV_per_atom": 0, "magnetic_order": "none"}, "notes_on_the_results": {"notes": ["More than 3.5 Å below the face, neighbouring atoms move 0.6 Å against each other as the slab relaxes, so it may no longer be a piece of this crystal. So its figures are unreliable, and none is given as a value."], "on_the_method": {"known_error": "None applies, since it gives no value."}}, "run_times": {"this_property": ["The learned potential PET-OMat, first guess at the structure, which DFT may not use (28 atoms): 10 s on 4 vCPUs (AMD EPYC).", "The learned potential PET-OMat, screening and relaxations of candidate slabs, 7 runs: from 2.2 min (at most 128 atoms, 1 face) to 8.0 min (at most 128 atoms, 9 faces) on 16 vCPUs, summing to 34 min.", "r²SCAN single point, 22 runs: from 17 s (56 atoms, 18 k-points) to 12 min (168 atoms, 25 k-points, cell with vacuum) on 16 vCPUs (AMD EPYC), summing to 72 min.", "r²SCAN single point, 5 runs (28 atoms): from 23 s (32 k-points) to 46 s (42 k-points) on 4 vCPUs, summing to 3.0 min.", "r²SCAN relaxation in a fixed cell, 4 runs (cell with vacuum): from 94 s (112 atoms, 4 k-points, 8 steps) to 4.0 min (168 atoms, 6 k-points, 8 steps) on 16 vCPUs (AMD EPYC), summing to 11 min.", "r²SCAN single point with band energies (168 atoms, 9 k-points, bands at 12 k-points, cell with vacuum): 5.2 min on 16 vCPUs (AMD EPYC).", "r²SCAN single point with band energies, 2 runs (28 atoms, bands at 1 k-point): 17 s (18 k-points) and 19 s (3×3×3 k-mesh) on 4 vCPUs (AMD EPYC).", "HSE06 single point with band energies (28 atoms, 18 k-points, bands at 1 k-point): 24 s on 16 vCPUs (Intel Xeon).", "HSE06 single point (112 atoms, 4 k-points, cell with vacuum): 88 min on 32 vCPUs (AMD EPYC).", "Together these used 80 vCPU-hours.", "These runs were for 9 cuts of its faces together."]}}